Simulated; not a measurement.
{"formula": "LaCoH4", "space_group": "Cmcm", "property": "orbital make-up of the electronic states", "method": {"name": "r²SCAN, with Löwdin's projections of the states", "program": "our DFT code", "known_error": "In our tests on 61 crystals, our DFT code and VASP agreed within 0.05 eV on a centre and 1 point on a share nine times in ten, but another choice of orbitals often changes a share by 10 to 60% of itself, and typically moves a centre by 0.1 eV, or by 0.3 for an early metal's d and 0.7 for a metal's p."}, "notes": ["Our DFT code projects the states on free atoms' orbitals, made orthogonal by Löwdin's method, and our own script averages over energy, so counts and shares are approximate.", "A shell's centre is the mean energy of the middle 80% of its filled states, over all its element's atoms, and its marks are the means around their 10% and 90% points. Its count includes its share of the bonds, so a formally empty shell has one too.", "Energies are from the valence-band top, and states are counted down to −12 eV, or −17 for La 5d. A shell may have gaps between its marks, so its centre is a mean and needn't be a level. Weight in a distant band can pull a mark far out, and the centre too.", "The shares of the highest filled and the lowest empty state are means over any states that are degenerate with them. Those within 0.3 eV can differ, since a flatter band nearby can outweigh that state.", "The rest of the states lies in shells that aren't named, such as most elements' outer s, or in no orbital, as between the atoms. Most metals' empty p shells aren't projected on, so their neighbours' counts and shares take in part of that weight.", "The d shell of La is wide enough to take in part of the neighbours' states, so its weight in the filled states can be too high.", "The f shell of La is empty in the free atom, so its count is mixed in from other states, and its weight in the filled states depends much on the projection.", "r²SCAN puts the empty f levels of La too low, so their share of the lowest empty states can be too high.", "The remaining notes are on the crystal's structure and ground state.", "r²SCAN can choose the wrong magnetic order, or give one to a crystal that really has none."], "caution": "The crystal's structure or ground state is in some doubt; see the notes after the results.", "values": {"filled_shells": {"La 5d": {"electrons_per_atom": 2.0, "centre_eV": -4.31, "lower_mark_eV": -7.0, "upper_mark_eV": -1.2}, "La 4f": {"electrons_per_atom": 0.2, "centre_eV": -2.96, "lower_mark_eV": -5.5, "upper_mark_eV": -0.6}, "Co 3d": {"electrons_per_atom": 7.8, "centre_eV": -2.17, "lower_mark_eV": -4.9, "upper_mark_eV": -1.2}, "H 1s": {"electrons_per_atom": 1.2, "centre_eV": -5.36, "lower_mark_eV": -7.5, "upper_mark_eV": -3.2}}, "shares_within_0.3_eV_of_the_valence_band_top_percent": {"Co 3d": 48, "La 5d": 21, "H 1s": 19, "La 4f": 8, "the rest": 4}, "shares_within_0.3_eV_of_the_conduction_band_bottom_percent": {"Co 3d": 44, "La 5d": 37, "La 4f": 11, "H 1s": 2, "the rest": 6}, "shares_of_the_highest_filled_state_percent": {"Co 3d": 51, "H 1s": 21, "La 5d": 13, "La 4f": 10, "the rest": 4}, "shares_of_the_lowest_empty_state_percent": {"La 5d": 40, "Co 3d": 32, "La 4f": 16, "H 1s": 3, "the rest": 10}}, "structure": {"cell": {"a": 3.796, "b": 12.113, "c": 5.003}, "sites": [["La", "4c", 0, 0.3683, 0.25], ["Co", "4c", 0, 0.0934, 0.25], ["H", "4a", 0, 0, 0], ["H", "4c", 0, 0.5888, 0.25], ["H", "8f", 0, 0.1899, 0.0145]], "relaxed_in": "r²SCAN", "starting_structure": "a calculated one from the Alexandria database"}, "ground_state": {"method": "r²SCAN", "program": "our DFT code", "energy_above_hull_meV_per_atom": 0, "magnetic_order": "antiferromagnetic"}, "notes_on_the_results": {"notes": ["The remaining notes are on the crystal's structure and ground state.", "In its magnetic order, a distortion strains the crystal by up to 0.4% and shifts atoms by up to 0.01 Å, which is averaged out in the structure that is given.", "Without a U, the gap in r²SCAN of a compound with moments on an open d shell can be several times too narrow."]}, "run_times": {"this_property": ["Our DFT code, r²SCAN single point with density of states (24 atoms, 5×5×5 k-mesh, 900-point k-mesh for the density of states, spin-polarised): 1.7 min on 16 vCPUs (Intel Xeon)."]}}